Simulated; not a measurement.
{"material": "amorphous Ti₀.₆Ta₀.₄O₁.₈₉N₀.₂₁ on GaN", "family": "amorphous insulators on GaN and silicon carbide", "design": {"channel": "GaN", "host": "Ti", "guest": "Ta", "share": 0.4, "nitrogen": 0.1}, "what": "one periodic stack of amorphous Ti₀.₆Ta₀.₄O₁.₈₉N₀.₂₁ and GaN(0001), with two interfaces", "formula": "Ga120Ta14Ti21H18N128O74", "method": "Quenched from the melt with the learned potential PET-MAD, and partly relaxed in r²SCAN with the channel's inner planes held. The barriers use this stack's line-up, HSE06 edges for the channel, and dielectric-dependent PBE0 edges for the vibrating glass. The channel is two mirrored halves, whose backs are capped with hydrogen and face each other across a gap.", "check_against_measurements": {"summary": "Barriers for holes were compared with 18 photoemission values from three groups, mostly of simple oxides on GaN. A change of insulator within one group's values was 0.63 eV off, against 1.03 eV for predicting no change, but among the metal oxides alone it was hardly better than predicting no change. Barriers for electrons failed the same check (1.6 eV off, no better than no change), and oxynitrides, the interface's own dipole and the other properties are unchecked.", "properties": {"barrier for holes": {"bar": "missed, with an error in a change of 0.63 eV, where 0.5 was allowed and predicting no change gives 1.03", "least_change_taken_as_resolved": "0.65 eV"}}, "failed": {"barrier for electrons": "an error in a change of 1.63 eV, against a bar of 0.50 and 1.60 for predicting no change"}}, "known_limit": "Against 12 measured cases on GaN and SiC, ten of this method's conduction edges were within about 0.8 eV, as often high as low. MgO's was about 3 eV too low, and that of an oxide of Al and Ti 1.5 eV too high. So a change in the barrier for electrons between insulators was no better than predicting none.", "caveats": ["By our own rule, a cell is partly crystallised if its cations' strongest Bragg peak is over half a perfect crystal's. Glassy ones have 0.15 to 0.4 of it, and some lie between.", "The hybrid's gaps of these glasses can miss those of real films by about 2 eV either way. Silica's is 9.9 eV against a measured 8.9 (Afanas'ev and Stesmans, 2000), and MgO's barriers on GaN are 2.3 eV for holes and 0.1 for electrons, against a measured 1.2 and 2.8 (Supardan and colleagues, 2019)."], "against_photoemission": "This very pair wasn't compared. In the check's TiO₂ on GaN, the insulator's conduction edge over the channel's valence edge is 0.53 eV above one group's measured value, and the barrier for holes is 0.34 eV above one group's measured value. Nitrogen moves the valence edge, and this design may miss by another amount.", "quench_ps": 13.8, "partly_crystallised": false, "strongest_bragg_peak_of_the_cations": 0.209, "barriers_ev": {"electrons": 0.5, "holes": 0.7}, "r2scan_gap_at_one_k_point_ev": 2.389, "largest_force_left_ev_angstrom": 0.33, "structure_from_learned_potential": {"lattice_angstrom": [[9.567, 5.524, 0.0], [-9.567, 5.524, 0.0], [0.0, 0.0, 46.735]], "sites_fractional": [["Ga", 0.9995, 0.5003, 0.6013], ["Ga", 0.1633, 0.8334, 0.5994], ["Ga", 0.9962, 0.9987, 0.6001], ["Ga", 0.1652, 0.3334, 0.5986], ["Ga", 0.3292, 0.6648, 0.6006], ["Ga", 0.3315, 0.1656, 0.5994], ["Ga", 0.497, 0.4987, 0.6003], ["Ga", 0.6602, 0.8298, 0.6017], ["Ga", 0.4946, 0.9973, 0.6003], ["Ga", 0.662, 0.3315, 0.6008], ["Ga", 0.8269, 0.6646, 0.5991], ["Ga", 0.834, 0.1703, 0.5991], ["N", 0.1649, 0.667, 0.5866], ["N", 0.3302, 0.9986, 0.5859], ["N", 0.1638, 0.165, 0.5858], ["N", 0.332, 0.5011, 0.5863], ["N", 0.4964, 0.8317, 0.587], ["N", 0.4982, 0.3332, 0.5862], ["N", 0.661, 0.6665, 0.5857], ["N", 0.8275, 0.9979, 0.5878], ["N", 0.6616, 0.1642, 0.5869], ["N", 0.8308, 0.4979, 0.5874], ["N", 0.9954, 0.8317, 0.5867], ["N", 0.0016, 0.3373, 0.5856], ["Ga", 0.1666, 0.6664, 0.5449], ["Ga", 0.3332, 0.9998, 0.5445], ["Ga", 0.1665, 0.1664, 0.5445], ["Ga", 0.3337, 0.5005, 0.5447], ["Ga", 0.4997, 0.8329, 0.5451], ["Ga", 0.5001, 0.3336, 0.5447], ["Ga", 0.6654, 0.6668, 0.5446], ["Ga", 0.8322, 0.9992, 0.5453], ["Ga", 0.6655, 0.1663, 0.545], ["Ga", 0.8332, 0.4994, 0.5452], ["Ga", 0.9996, 0.8333, 0.5448], ["Ga", 0.0007, 0.3345, 0.5444], ["N", 0.0, 0.5, 0.5311], ["N", 0.1667, 0.8333, 0.5311], ["N", 0.0, 0.0, 0.5311], ["N", 0.1667, 0.3333, 0.5311], ["N", 0.3333, 0.6667, 0.5311], ["N", 0.3333, 0.1667, 0.5311], ["N", 0.5, 0.5, 0.5311], ["N", 0.6667, 0.8333, 0.5311], ["N", 0.5, 0.0, 0.5311], ["N", 0.6667, 0.3333, 0.5311], ["N", 0.8333, 0.6667, 0.5311], ["N", 0.8333, 0.1667, 0.5311], ["Ga", 0.0, 0.5, 0.4892], ["Ga", 0.1667, 0.8333, 0.4892], ["Ga", 0.0, 0.0, 0.4892], ["Ga", 0.1667, 0.3333, 0.4892], ["Ga", 0.3333, 0.6667, 0.4892], ["Ga", 0.3333, 0.1667, 0.4892], ["Ga", 0.5, 0.5, 0.4892], ["Ga", 0.6667, 0.8333, 0.4892], ["Ga", 0.5, 0.0, 0.4892], ["Ga", 0.6667, 0.3333, 0.4892], ["Ga", 0.8333, 0.6667, 0.4892], ["Ga", 0.8333, 0.1667, 0.4892], ["N", 0.1667, 0.6667, 0.4755], ["N", 0.3333, 1.0, 0.4755], ["N", 0.1667, 0.1667, 0.4755], ["N", 0.3333, 0.5, 0.4755], ["N", 0.5, 0.8333, 0.4755], ["N", 0.5, 0.3333, 0.4755], ["N", 0.6667, 0.6667, 0.4755], ["N", 0.8333, 1.0, 0.4755], ["N", 0.6667, 0.1667, 0.4755], ["N", 0.8333, 0.5, 0.4755], ["N", 0.0, 0.8333, 0.4755], ["N", 1.0, 0.3333, 0.4755], ["Ga", 0.1667, 0.6667, 0.4336], ["Ga", 0.3333, 1.0, 0.4336], ["Ga", 0.1667, 0.1667, 0.4336], ["Ga", 0.3333, 0.5, 0.4336], ["Ga", 0.5, 0.8333, 0.4336], ["Ga", 0.5, 0.3333, 0.4336], ["Ga", 0.6667, 0.6667, 0.4336], ["Ga", 0.8333, 1.0, 0.4336], ["Ga", 0.6667, 0.1667, 0.4336], ["Ga", 0.8333, 0.5, 0.4336], ["Ga", 0.0, 0.8333, 0.4336], ["Ga", 1.0, 0.3333, 0.4336], ["N", 0.0, 0.5, 0.4199], ["N", 0.1667, 0.8333, 0.4199], ["N", 0.0, 0.0, 0.4199], ["N", 0.1667, 0.3333, 0.4199], ["N", 0.3333, 0.6667, 0.4199], ["N", 0.3333, 0.1667, 0.4199], ["N", 0.5, 0.5, 0.4199], ["N", 0.6667, 0.8333, 0.4199], ["N", 0.5, 0.0, 0.4199], ["N", 0.6667, 0.3333, 0.4199], ["N", 0.8333, 0.6667, 0.4199], ["N", 0.8333, 0.1667, 0.4199], ["Ga", 0.0, 0.5, 0.3781], ["Ga", 0.1667, 0.8333, 0.3781], ["Ga", 0.0, 0.0, 0.3781], ["Ga", 0.1667, 0.3333, 0.3781], ["Ga", 0.3333, 0.6667, 0.3781], ["Ga", 0.3333, 0.1667, 0.3781], ["Ga", 0.5, 0.5, 0.3781], ["Ga", 0.6667, 0.8333, 0.3781], ["Ga", 0.5, 0.0, 0.3781], ["Ga", 0.6667, 0.3333, 0.3781], ["Ga", 0.8333, 0.6667, 0.3781], ["Ga", 0.8333, 0.1667, 0.3781], ["N", 0.1667, 0.6667, 0.3644], ["N", 0.3333, 1.0, 0.3644], ["N", 0.1667, 0.1667, 0.3644], ["N", 0.3333, 0.5, 0.3644], ["N", 0.5, 0.8333, 0.3644], ["N", 0.5, 0.3333, 0.3644], ["N", 0.6667, 0.6667, 0.3644], ["N", 0.8333, 1.0, 0.3644], ["N", 0.6667, 0.1667, 0.3644], ["N", 0.8333, 0.5, 0.3644], ["N", 0.0, 0.8333, 0.3644], ["N", 1.0, 0.3333, 0.3644], ["H", 0.3333, 1.0, 0.3425], ["H", 0.1667, 0.1667, 0.3425], ["H", 0.3333, 0.5, 0.3425], ["H", 0.5, 0.8333, 0.3425], ["H", 0.6667, 0.6667, 0.3425], ["H", 0.6667, 0.1667, 0.3425], ["H", 0.8333, 0.5, 0.3425], ["H", 0.0, 0.8333, 0.3425], ["H", 1.0, 0.3333, 0.3425], ["Ga", 0.0015, 0.5092, 0.9972], ["Ga", 0.1699, 0.8383, 0.002], ["Ga", 0.0036, 0.0058, 0.0004], ["Ga", 0.1684, 0.3423, 0.9998], ["Ga", 0.3387, 0.6734, 0.0015], ["Ga", 0.3319, 0.1701, 0.9984], ["Ga", 0.5047, 0.5069, 0.0011], ["Ga", 0.6726, 0.8403, 0.0007], ["Ga", 0.5017, 0.0048, 0.0012], ["Ga", 0.6713, 0.3388, 0.0012], ["Ga", 0.84, 0.6741, 0.0002], ["Ga", 0.8374, 0.1708, 0.0011], ["N", 0.1692, 0.6701, 0.0142], ["N", 0.3361, 0.0068, 0.0138], ["N", 0.1686, 0.1751, 0.0134], ["N", 0.337, 0.5049, 0.0141], ["N", 0.5051, 0.8395, 0.0138], ["N", 0.5008, 0.3356, 0.0126], ["N", 0.6733, 0.6734, 0.0145], ["N", 0.838, 0.0057, 0.0145], ["N", 0.6699, 0.1702, 0.0146], ["N", 0.8376, 0.507, 0.0135], ["N", 0.0025, 0.84, 0.0145], ["N", 0.0005, 0.3418, 0.0129], ["Ga", 0.1662, 0.6663, 0.0556], ["Ga", 0.3338, 0.0013, 0.0556], ["Ga", 0.167, 0.1679, 0.0552], ["Ga", 0.3337, 0.5003, 0.0557], ["Ga", 0.501, 0.8341, 0.0557], ["Ga", 0.4997, 0.333, 0.0551], ["Ga", 0.6682, 0.6678, 0.0557], ["Ga", 0.8341, 0.0007, 0.0558], ["Ga", 0.6674, 0.167, 0.0559], ["Ga", 0.8348, 0.5013, 0.0553], ["Ga", 0.9997, 0.8341, 0.0558], ["Ga", 0.0001, 0.335, 0.055], ["N", 0.0, 0.5, 0.0693], ["N", 0.1667, 0.8333, 0.0693], ["N", 0.0, 0.0, 0.0693], ["N", 0.1667, 0.3333, 0.0693], ["N", 0.3333, 0.6667, 0.0693], ["N", 0.3333, 0.1667, 0.0693], ["N", 0.5, 0.5, 0.0693], ["N", 0.6667, 0.8333, 0.0693], ["N", 0.5, 0.0, 0.0693], ["N", 0.6667, 0.3333, 0.0693], ["N", 0.8333, 0.6667, 0.0693], ["N", 0.8333, 0.1667, 0.0693], ["Ga", 0.0, 0.5, 0.1111], ["Ga", 0.1667, 0.8333, 0.1111], ["Ga", 0.0, 0.0, 0.1111], ["Ga", 0.1667, 0.3333, 0.1111], ["Ga", 0.3333, 0.6667, 0.1111], ["Ga", 0.3333, 0.1667, 0.1111], ["Ga", 0.5, 0.5, 0.1111], ["Ga", 0.6667, 0.8333, 0.1111], ["Ga", 0.5, 0.0, 0.1111], ["Ga", 0.6667, 0.3333, 0.1111], ["Ga", 0.8333, 0.6667, 0.1111], ["Ga", 0.8333, 0.1667, 0.1111], ["N", 0.1667, 0.6667, 0.1248], ["N", 0.3333, 1.0, 0.1248], ["N", 0.1667, 0.1667, 0.1248], ["N", 0.3333, 0.5, 0.1248], ["N", 0.5, 0.8333, 0.1248], ["N", 0.5, 0.3333, 0.1248], ["N", 0.6667, 0.6667, 0.1248], ["N", 0.8333, 1.0, 0.1248], ["N", 0.6667, 0.1667, 0.1248], ["N", 0.8333, 0.5, 0.1248], ["N", 0.0, 0.8333, 0.1248], ["N", 1.0, 0.3333, 0.1248], ["Ga", 0.1667, 0.6667, 0.1667], ["Ga", 0.3333, 1.0, 0.1667], ["Ga", 0.1667, 0.1667, 0.1667], ["Ga", 0.3333, 0.5, 0.1667], ["Ga", 0.5, 0.8333, 0.1667], ["Ga", 0.5, 0.3333, 0.1667], ["Ga", 0.6667, 0.6667, 0.1667], ["Ga", 0.8333, 1.0, 0.1667], ["Ga", 0.6667, 0.1667, 0.1667], ["Ga", 0.8333, 0.5, 0.1667], ["Ga", 0.0, 0.8333, 0.1667], ["Ga", 1.0, 0.3333, 0.1667], ["N", 0.0, 0.5, 0.1804], ["N", 0.1667, 0.8333, 0.1804], ["N", 0.0, 0.0, 0.1804], ["N", 0.1667, 0.3333, 0.1804], ["N", 0.3333, 0.6667, 0.1804], ["N", 0.3333, 0.1667, 0.1804], ["N", 0.5, 0.5, 0.1804], ["N", 0.6667, 0.8333, 0.1804], ["N", 0.5, 0.0, 0.1804], ["N", 0.6667, 0.3333, 0.1804], ["N", 0.8333, 0.6667, 0.1804], ["N", 0.8333, 0.1667, 0.1804], ["Ga", 0.0, 0.5, 0.2223], ["Ga", 0.1667, 0.8333, 0.2223], ["Ga", 0.0, 0.0, 0.2223], ["Ga", 0.1667, 0.3333, 0.2223], ["Ga", 0.3333, 0.6667, 0.2223], ["Ga", 0.3333, 0.1667, 0.2223], ["Ga", 0.5, 0.5, 0.2223], ["Ga", 0.6667, 0.8333, 0.2223], ["Ga", 0.5, 0.0, 0.2223], ["Ga", 0.6667, 0.3333, 0.2223], ["Ga", 0.8333, 0.6667, 0.2223], ["Ga", 0.8333, 0.1667, 0.2223], ["N", 0.1667, 0.6667, 0.236], ["N", 0.3333, 1.0, 0.236], ["N", 0.1667, 0.1667, 0.236], ["N", 0.3333, 0.5, 0.236], ["N", 0.5, 0.8333, 0.236], ["N", 0.5, 0.3333, 0.236], ["N", 0.6667, 0.6667, 0.236], ["N", 0.8333, 1.0, 0.236], ["N", 0.6667, 0.1667, 0.236], ["N", 0.8333, 0.5, 0.236], ["N", 0.0, 0.8333, 0.236], ["N", 1.0, 0.3333, 0.236], ["H", 0.3333, 1.0, 0.2578], ["H", 0.1667, 0.1667, 0.2578], ["H", 0.3333, 0.5, 0.2578], ["H", 0.5, 0.8333, 0.2578], ["H", 0.6667, 0.6667, 0.2578], ["H", 0.6667, 0.1667, 0.2578], ["H", 0.8333, 0.5, 0.2578], ["H", 0.0, 0.8333, 0.2578], ["H", 1.0, 0.3333, 0.2578], ["O", 0.2816, 0.2424, 0.9011], ["Ti", 0.2764, 0.7899, 0.8761], ["O", 0.6186, 0.913, 0.8609], ["O", 0.4136, 0.0192, 0.7852], ["Ti", 0.7876, 0.7154, 0.8894], ["O", 0.8118, 0.8521, 0.9147], ["O", 0.1648, 0.3868, 0.9615], ["Ta", 0.1683, 0.3885, 0.8106], ["O", 0.3186, 0.6537, 0.6413], ["O", 0.0087, 0.0225, 0.6393], ["O", 0.6429, 0.593, 0.91], ["O", 0.3066, 0.8203, 0.68], ["Ta", 0.4635, 0.1363, 0.753], ["N", 0.0251, 0.5516, 0.9562], ["Ti", 0.8563, 0.0174, 0.9351], ["N", 0.3333, 0.1574, 0.6399], ["O", 0.7967, 0.5417, 0.7429], ["Ti", 0.2887, 0.9944, 0.8161], ["O", 0.3018, 0.3574, 0.794], ["O", 0.4321, 0.1594, 0.6893], ["O", 0.2334, 0.8588, 0.8445], ["O", 0.7296, 0.4452, 0.8162], ["Ti", 0.1119, 0.8946, 0.7607], ["Ti", 0.6852, 0.6801, 0.9452], ["O", 0.8916, 0.2469, 0.6958], ["N", 0.2025, 0.5622, 0.7982], ["O", 0.424, 0.9527, 0.8887], ["Ta", 0.1973, 0.6129, 0.7594], ["O", 0.4615, 0.9625, 0.6398], ["O", 0.0132, 0.5345, 0.6404], ["N", 0.3437, 0.5473, 0.7441], ["Ta", 0.6207, 0.2511, 0.8179], ["O", 0.5532, 0.8888, 0.6989], ["O", 0.654, 0.1284, 0.6773], ["O", 0.8493, 0.6813, 0.9591], ["O", 0.1732, 0.4623, 0.688], ["Ti", 0.489, 0.3296, 0.6646], ["O", 0.5308, 0.7091, 0.8128], ["O", 0.3524, 0.7776, 0.741], ["O", 0.0183, 0.6823, 0.6919], ["O", 0.7846, 0.6678, 0.637], ["Ta", 0.1869, 0.5442, 0.9418], ["O", 0.6777, 0.1978, 0.8524], ["O", 0.3363, 0.6789, 0.9617], ["O", 0.6217, 0.7834, 0.7478], ["O", 0.6213, 0.8016, 0.6419], ["O", 0.4623, 0.6437, 0.6856], ["Ta", 0.6149, 0.0593, 0.8814], ["Ta", 0.0363, 0.7175, 0.9351], ["O", 0.0574, 0.4432, 0.7423], ["Ti", 0.3259, 0.0113, 0.6646], ["O", 0.7047, 0.1627, 0.7971], ["N", 0.4899, 0.4911, 0.6413], ["Ta", 0.6692, 0.7545, 0.7846], ["Ti", 0.3328, 0.4813, 0.6636], ["O", 0.711, 0.7309, 0.8559], ["O", 0.9877, 0.9123, 0.7352], ["O", 0.4272, 0.2885, 0.7376], ["O", 0.4508, 0.521, 0.865], ["Ti", 0.1287, 0.6854, 0.6624], ["O", 0.5854, 0.2973, 0.7767], ["Ti", 0.1578, 0.1631, 0.6565], ["Ta", 0.7178, 0.0705, 0.7092], ["N", 0.3344, 0.3296, 0.6836], ["Ti", 0.462, 0.8197, 0.6629], ["O", 0.7036, 0.8485, 0.9615], ["Ta", 0.8235, 0.5796, 0.7034], ["Ta", 0.0699, 0.3212, 0.7131], ["O", 0.5624, 0.5342, 0.7726], ["Ti", 0.4621, 0.7175, 0.7253], ["Ti", 0.259, 0.1748, 0.7118], ["O", 0.8231, 0.1502, 0.9609], ["O", 0.1257, 0.9311, 0.9165], ["O", 0.1867, 0.3317, 0.6382], ["O", 0.6525, 0.3243, 0.641], ["N", 0.1446, 0.9757, 0.7954], ["O", 0.1079, 0.7249, 0.7622], ["O", 0.8181, 0.4233, 0.6897], ["O", 0.4325, 0.1768, 0.8289], ["O", 0.1759, 0.6954, 0.9118], ["Ti", 0.3691, 0.406, 0.7569], ["O", 0.8129, 0.9741, 0.6993], ["O", 0.6112, 0.2006, 0.9081], ["Ti", 0.9572, 0.9419, 0.699], ["O", 0.0043, 0.0249, 0.9606], ["O", 0.9967, 0.2515, 0.7976], ["O", 0.8606, 0.2316, 0.6358], ["O", 0.5375, 0.5487, 0.9632], ["O", 0.8403, 0.1339, 0.7448], ["O", 0.1684, 0.0051, 0.6841], ["Ti", 0.7839, 0.2893, 0.6615], ["Ti", 0.5413, 0.7219, 0.8516], ["N", 0.0761, 0.1534, 0.6944], ["O", 0.1915, 0.271, 0.7386], ["O", 0.8144, 0.7475, 0.6898], ["O", 0.805, 0.7003, 0.7888], ["O", 0.6989, 0.3288, 0.9627], ["O", 0.6338, 0.4983, 0.686], ["O", 0.1457, 0.8398, 0.9639], ["O", 0.162, 0.346, 0.8506], ["O", 0.7242, 0.0555, 0.9133], ["O", 0.9222, 0.6754, 0.9005], ["Ta", 0.6663, 0.169, 0.9435], ["O", 0.2708, 0.0275, 0.7385], ["Ti", 0.6574, 0.6601, 0.6604], ["Ti", 0.8289, 0.1212, 0.7826], ["Ti", 0.7113, 0.5104, 0.7785], ["O", 0.5899, 0.1043, 0.7344], ["O", 0.2287, 0.481, 0.906], ["O", 0.0099, 0.1284, 0.9146], ["O", 0.5141, 0.0281, 0.9617], ["Ta", 0.2874, 0.3929, 0.8814], ["O", 0.7816, 0.9446, 0.7935], ["Ta", 0.1615, 0.0988, 0.9304], ["O", 0.2949, 0.161, 0.9597], ["O", 0.361, 0.701, 0.8642], ["O", 0.1606, 0.834, 0.6394]]}, "structure_after_r2scan": {"lattice_angstrom": [[9.567, 5.524, 0.0], [-9.567, 5.524, 0.0], [0.0, 0.0, 46.735]], "sites_fractional": [["Ga", 0.0007, 0.5, 0.6011], ["Ga", 0.1627, 0.8304, 0.5987], ["Ga", 0.9953, 0.9946, 0.5999], ["Ga", 0.1644, 0.3282, 0.5986], ["Ga", 0.3289, 0.6578, 0.5999], ["Ga", 0.3307, 0.1613, 0.599], ["Ga", 0.4953, 0.4933, 0.601], ["Ga", 0.6588, 0.8256, 0.602], ["Ga", 0.4923, 0.9904, 0.6007], ["Ga", 0.6621, 0.3275, 0.6016], ["Ga", 0.8251, 0.661, 0.6005], ["Ga", 0.834, 0.1692, 0.5996], ["N", 0.1668, 0.6654, 0.5863], ["N", 0.3307, 0.9949, 0.5857], ["N", 0.1627, 0.1604, 0.5856], ["N", 0.3312, 0.4944, 0.5859], ["N", 0.4957, 0.8271, 0.5869], ["N", 0.4987, 0.3294, 0.5864], ["N", 0.6601, 0.6625, 0.5863], ["N", 0.8267, 0.9959, 0.5882], ["N", 0.6602, 0.1596, 0.5875], ["N", 0.8299, 0.4952, 0.5878], ["N", 0.9932, 0.8271, 0.5866], ["N", 0.0021, 0.3356, 0.5858], ["Ga", 0.1669, 0.6663, 0.5448], ["Ga", 0.3335, 0.9995, 0.5444], ["Ga", 0.1664, 0.166, 0.5444], ["Ga", 0.3337, 0.4995, 0.5446], ["Ga", 0.4997, 0.8326, 0.5451], ["Ga", 0.5004, 0.3335, 0.5449], ["Ga", 0.6655, 0.6662, 0.545], ["Ga", 0.8319, 0.999, 0.5455], ["Ga", 0.6652, 0.1658, 0.5453], ["Ga", 0.8329, 0.4993, 0.5455], ["Ga", 0.9988, 0.8324, 0.5448], ["Ga", 0.0009, 0.3345, 0.5445], ["N", 0.0, 0.5, 0.5311], ["N", 0.1667, 0.8333, 0.5311], ["N", 0.0, 0.0, 0.5311], ["N", 0.1667, 0.3333, 0.5311], ["N", 0.3333, 0.6667, 0.5311], ["N", 0.3333, 0.1667, 0.5311], ["N", 0.5, 0.5, 0.5311], ["N", 0.6667, 0.8333, 0.5311], ["N", 0.5, 0.0, 0.5311], ["N", 0.6667, 0.3333, 0.5311], ["N", 0.8333, 0.6667, 0.5311], ["N", 0.8333, 0.1667, 0.5311], ["Ga", 0.0, 0.5, 0.4892], ["Ga", 0.1667, 0.8333, 0.4892], ["Ga", 0.0, 0.0, 0.4892], ["Ga", 0.1667, 0.3333, 0.4892], ["Ga", 0.3333, 0.6667, 0.4892], ["Ga", 0.3333, 0.1667, 0.4892], ["Ga", 0.5, 0.5, 0.4892], ["Ga", 0.6667, 0.8333, 0.4892], ["Ga", 0.5, 0.0, 0.4892], ["Ga", 0.6667, 0.3333, 0.4892], ["Ga", 0.8333, 0.6667, 0.4892], ["Ga", 0.8333, 0.1667, 0.4892], ["N", 0.1667, 0.6667, 0.4755], ["N", 0.3333, 1.0, 0.4755], ["N", 0.1667, 0.1667, 0.4755], ["N", 0.3333, 0.5, 0.4755], ["N", 0.5, 0.8333, 0.4755], ["N", 0.5, 0.3333, 0.4755], ["N", 0.6667, 0.6667, 0.4755], ["N", 0.8333, 1.0, 0.4755], ["N", 0.6667, 0.1667, 0.4755], ["N", 0.8333, 0.5, 0.4755], ["N", 0.0, 0.8333, 0.4755], ["N", 1.0, 0.3333, 0.4755], ["Ga", 0.1667, 0.6667, 0.4336], ["Ga", 0.3333, 1.0, 0.4336], ["Ga", 0.1667, 0.1667, 0.4336], ["Ga", 0.3333, 0.5, 0.4336], ["Ga", 0.5, 0.8333, 0.4336], ["Ga", 0.5, 0.3333, 0.4336], ["Ga", 0.6667, 0.6667, 0.4336], ["Ga", 0.8333, 1.0, 0.4336], ["Ga", 0.6667, 0.1667, 0.4336], ["Ga", 0.8333, 0.5, 0.4336], ["Ga", 0.0, 0.8333, 0.4336], ["Ga", 1.0, 0.3333, 0.4336], ["N", 0.0, 0.5, 0.4199], ["N", 0.1667, 0.8333, 0.4199], ["N", 0.0, 0.0, 0.4199], ["N", 0.1667, 0.3333, 0.4199], ["N", 0.3333, 0.6667, 0.4199], ["N", 0.3333, 0.1667, 0.4199], ["N", 0.5, 0.5, 0.4199], ["N", 0.6667, 0.8333, 0.4199], ["N", 0.5, 0.0, 0.4199], ["N", 0.6667, 0.3333, 0.4199], ["N", 0.8333, 0.6667, 0.4199], ["N", 0.8333, 0.1667, 0.4199], ["Ga", 0.0, 0.5, 0.3781], ["Ga", 0.1667, 0.8333, 0.3781], ["Ga", 0.0, 0.0, 0.3781], ["Ga", 0.1667, 0.3333, 0.3781], ["Ga", 0.3333, 0.6667, 0.3781], ["Ga", 0.3333, 0.1667, 0.3781], ["Ga", 0.5, 0.5, 0.3781], ["Ga", 0.6667, 0.8333, 0.3781], ["Ga", 0.5, 0.0, 0.3781], ["Ga", 0.6667, 0.3333, 0.3781], ["Ga", 0.8333, 0.6667, 0.3781], ["Ga", 0.8333, 0.1667, 0.3781], ["N", 0.1667, 0.6667, 0.3644], ["N", 0.3333, 1.0, 0.3644], ["N", 0.1667, 0.1667, 0.3644], ["N", 0.3333, 0.5, 0.3644], ["N", 0.5, 0.8333, 0.3644], ["N", 0.5, 0.3333, 0.3644], ["N", 0.6667, 0.6667, 0.3644], ["N", 0.8333, 1.0, 0.3644], ["N", 0.6667, 0.1667, 0.3644], ["N", 0.8333, 0.5, 0.3644], ["N", 0.0, 0.8333, 0.3644], ["N", 1.0, 0.3333, 0.3644], ["H", 0.3333, 1.0, 0.3425], ["H", 0.1667, 0.1667, 0.3425], ["H", 0.3333, 0.5, 0.3425], ["H", 0.5, 0.8333, 0.3425], ["H", 0.6667, 0.6667, 0.3425], ["H", 0.6667, 0.1667, 0.3425], ["H", 0.8333, 0.5, 0.3425], ["H", 0.0, 0.8333, 0.3425], ["H", 1.0, 0.3333, 0.3425], ["Ga", 0.0031, 0.508, 0.997], ["Ga", 0.1698, 0.837, 0.0017], ["Ga", 0.0039, 0.0047, 0.0004], ["Ga", 0.1686, 0.3405, 0.0001], ["Ga", 0.3385, 0.6719, 0.0015], ["Ga", 0.3321, 0.1692, 0.9984], ["Ga", 0.5051, 0.5058, 0.001], ["Ga", 0.6734, 0.8391, 0.0005], ["Ga", 0.5017, 0.0035, 0.0011], ["Ga", 0.6716, 0.3371, 0.0005], ["Ga", 0.8407, 0.6726, 0.0001], ["Ga", 0.8372, 0.1696, 0.0009], ["N", 0.1698, 0.6694, 0.0142], ["N", 0.3362, 0.0056, 0.0137], ["N", 0.169, 0.1738, 0.0135], ["N", 0.3377, 0.504, 0.0142], ["N", 0.5056, 0.8382, 0.0136], ["N", 0.5016, 0.3346, 0.0125], ["N", 0.6741, 0.6726, 0.0144], ["N", 0.8384, 0.0049, 0.0144], ["N", 0.6699, 0.1692, 0.0145], ["N", 0.838, 0.5052, 0.0132], ["N", 0.0029, 0.8389, 0.0144], ["N", 0.0007, 0.3404, 0.013], ["Ga", 0.1662, 0.6662, 0.0555], ["Ga", 0.3337, 0.0011, 0.0555], ["Ga", 0.1671, 0.1678, 0.0552], ["Ga", 0.3337, 0.5002, 0.0557], ["Ga", 0.501, 0.834, 0.0556], ["Ga", 0.4998, 0.3329, 0.0549], ["Ga", 0.6682, 0.6677, 0.0557], ["Ga", 0.8341, 0.0006, 0.0558], ["Ga", 0.6673, 0.1669, 0.0558], ["Ga", 0.8347, 0.501, 0.0551], ["Ga", 0.9997, 0.8339, 0.0558], ["Ga", 0.0, 0.3349, 0.055], ["N", 0.0, 0.5, 0.0693], ["N", 0.1667, 0.8333, 0.0693], ["N", 0.0, 0.0, 0.0693], ["N", 0.1667, 0.3333, 0.0693], ["N", 0.3333, 0.6667, 0.0693], ["N", 0.3333, 0.1667, 0.0693], ["N", 0.5, 0.5, 0.0693], ["N", 0.6667, 0.8333, 0.0693], ["N", 0.5, 0.0, 0.0693], ["N", 0.6667, 0.3333, 0.0693], ["N", 0.8333, 0.6667, 0.0693], ["N", 0.8333, 0.1667, 0.0693], ["Ga", 0.0, 0.5, 0.1111], ["Ga", 0.1667, 0.8333, 0.1111], ["Ga", 0.0, 0.0, 0.1111], ["Ga", 0.1667, 0.3333, 0.1111], ["Ga", 0.3333, 0.6667, 0.1111], ["Ga", 0.3333, 0.1667, 0.1111], ["Ga", 0.5, 0.5, 0.1111], ["Ga", 0.6667, 0.8333, 0.1111], ["Ga", 0.5, 0.0, 0.1111], ["Ga", 0.6667, 0.3333, 0.1111], ["Ga", 0.8333, 0.6667, 0.1111], ["Ga", 0.8333, 0.1667, 0.1111], ["N", 0.1667, 0.6667, 0.1248], ["N", 0.3333, 1.0, 0.1248], ["N", 0.1667, 0.1667, 0.1248], ["N", 0.3333, 0.5, 0.1248], ["N", 0.5, 0.8333, 0.1248], ["N", 0.5, 0.3333, 0.1248], ["N", 0.6667, 0.6667, 0.1248], ["N", 0.8333, 1.0, 0.1248], ["N", 0.6667, 0.1667, 0.1248], ["N", 0.8333, 0.5, 0.1248], ["N", 0.0, 0.8333, 0.1248], ["N", 1.0, 0.3333, 0.1248], ["Ga", 0.1667, 0.6667, 0.1667], ["Ga", 0.3333, 1.0, 0.1667], ["Ga", 0.1667, 0.1667, 0.1667], ["Ga", 0.3333, 0.5, 0.1667], ["Ga", 0.5, 0.8333, 0.1667], ["Ga", 0.5, 0.3333, 0.1667], ["Ga", 0.6667, 0.6667, 0.1667], ["Ga", 0.8333, 1.0, 0.1667], ["Ga", 0.6667, 0.1667, 0.1667], ["Ga", 0.8333, 0.5, 0.1667], ["Ga", 0.0, 0.8333, 0.1667], ["Ga", 1.0, 0.3333, 0.1667], ["N", 0.0, 0.5, 0.1804], ["N", 0.1667, 0.8333, 0.1804], ["N", 0.0, 0.0, 0.1804], ["N", 0.1667, 0.3333, 0.1804], ["N", 0.3333, 0.6667, 0.1804], ["N", 0.3333, 0.1667, 0.1804], ["N", 0.5, 0.5, 0.1804], ["N", 0.6667, 0.8333, 0.1804], ["N", 0.5, 0.0, 0.1804], ["N", 0.6667, 0.3333, 0.1804], ["N", 0.8333, 0.6667, 0.1804], ["N", 0.8333, 0.1667, 0.1804], ["Ga", 0.0, 0.5, 0.2223], ["Ga", 0.1667, 0.8333, 0.2223], ["Ga", 0.0, 0.0, 0.2223], ["Ga", 0.1667, 0.3333, 0.2223], ["Ga", 0.3333, 0.6667, 0.2223], ["Ga", 0.3333, 0.1667, 0.2223], ["Ga", 0.5, 0.5, 0.2223], ["Ga", 0.6667, 0.8333, 0.2223], ["Ga", 0.5, 0.0, 0.2223], ["Ga", 0.6667, 0.3333, 0.2223], ["Ga", 0.8333, 0.6667, 0.2223], ["Ga", 0.8333, 0.1667, 0.2223], ["N", 0.1667, 0.6667, 0.236], ["N", 0.3333, 1.0, 0.236], ["N", 0.1667, 0.1667, 0.236], ["N", 0.3333, 0.5, 0.236], ["N", 0.5, 0.8333, 0.236], ["N", 0.5, 0.3333, 0.236], ["N", 0.6667, 0.6667, 0.236], ["N", 0.8333, 1.0, 0.236], ["N", 0.6667, 0.1667, 0.236], ["N", 0.8333, 0.5, 0.236], ["N", 0.0, 0.8333, 0.236], ["N", 1.0, 0.3333, 0.236], ["H", 0.3333, 1.0, 0.2578], ["H", 0.1667, 0.1667, 0.2578], ["H", 0.3333, 0.5, 0.2578], ["H", 0.5, 0.8333, 0.2578], ["H", 0.6667, 0.6667, 0.2578], ["H", 0.6667, 0.1667, 0.2578], ["H", 0.8333, 0.5, 0.2578], ["H", 0.0, 0.8333, 0.2578], ["H", 1.0, 0.3333, 0.2578], ["O", 0.2831, 0.2327, 0.9011], ["Ti", 0.2753, 0.7706, 0.8745], ["O", 0.6199, 0.8912, 0.8631], ["O", 0.4159, 0.996, 0.7838], ["Ti", 0.7907, 0.7114, 0.8894], ["O", 0.8188, 0.8505, 0.9144], ["O", 0.1646, 0.3806, 0.9617], ["Ta", 0.1663, 0.3675, 0.8115], ["O", 0.3293, 0.6282, 0.6395], ["O", 0.0059, 0.01, 0.639], ["O", 0.6422, 0.5921, 0.9099], ["O", 0.2765, 0.7762, 0.6784], ["Ta", 0.4623, 0.1122, 0.7513], ["N", 0.0257, 0.5445, 0.9558], ["Ti", 0.8579, 0.0131, 0.935], ["N", 0.3319, 0.1481, 0.6393], ["O", 0.789, 0.5151, 0.7422], ["Ti", 0.2891, 0.9703, 0.8144], ["O", 0.2984, 0.3344, 0.7947], ["O", 0.4349, 0.1434, 0.6883], ["O", 0.2295, 0.8335, 0.8426], ["O", 0.7297, 0.4157, 0.815], ["Ti", 0.1119, 0.873, 0.7586], ["Ti", 0.6869, 0.6764, 0.9453], ["O", 0.8838, 0.2401, 0.6961], ["N", 0.198, 0.5408, 0.799], ["O", 0.4216, 0.9347, 0.8866], ["Ta", 0.1998, 0.5925, 0.7601], ["O", 0.4484, 0.9417, 0.6401], ["O", 0.0244, 0.5504, 0.6393], ["N", 0.3466, 0.5296, 0.7443], ["Ta", 0.6192, 0.2217, 0.8154], ["O", 0.5419, 0.8713, 0.6974], ["O", 0.6568, 0.115, 0.6752], ["O", 0.85, 0.6775, 0.9591], ["O", 0.1676, 0.4284, 0.69], ["Ti", 0.4844, 0.3168, 0.6641], ["O", 0.5374, 0.6991, 0.812], ["O", 0.3559, 0.7602, 0.7417], ["O", 0.99, 0.7279, 0.6905], ["O", 0.7857, 0.6633, 0.6389], ["Ta", 0.1896, 0.5374, 0.9416], ["O", 0.6779, 0.1708, 0.8503], ["O", 0.3366, 0.6724, 0.9618], ["O", 0.6259, 0.767, 0.7472], ["O", 0.6174, 0.7906, 0.6417], ["O", 0.4546, 0.6266, 0.6853], ["Ta", 0.6142, 0.0426, 0.8809], ["Ta", 0.0387, 0.7111, 0.9345], ["O", 0.0583, 0.4247, 0.7436], ["Ti", 0.3287, 0.0068, 0.6627], ["O", 0.7046, 0.1337, 0.7945], ["N", 0.4875, 0.4774, 0.6419], ["Ta", 0.6738, 0.7359, 0.7839], ["Ti", 0.3214, 0.4632, 0.6639], ["O", 0.7168, 0.7161, 0.855], ["O", 0.9805, 0.892, 0.7345], ["O", 0.4213, 0.2655, 0.738], ["O", 0.4552, 0.5063, 0.864], ["Ti", 0.0972, 0.6957, 0.6633], ["O", 0.5834, 0.2729, 0.7752], ["Ti", 0.1521, 0.148, 0.6573], ["Ta", 0.7176, 0.0496, 0.7067], ["N", 0.3284, 0.309, 0.6834], ["Ti", 0.4436, 0.791, 0.6628], ["O", 0.7051, 0.8446, 0.9614], ["Ta", 0.8061, 0.5665, 0.7035], ["Ta", 0.0563, 0.2916, 0.7152], ["O", 0.5612, 0.5134, 0.7732], ["Ti", 0.4635, 0.7006, 0.7256], ["Ti", 0.2543, 0.1578, 0.712], ["O", 0.823, 0.1465, 0.961], ["O", 0.1232, 0.923, 0.9159], ["O", 0.1824, 0.3161, 0.638], ["O", 0.6526, 0.3167, 0.6417], ["N", 0.1469, 0.954, 0.7932], ["O", 0.1092, 0.7046, 0.7607], ["O", 0.8618, 0.4551, 0.6855], ["O", 0.4321, 0.1499, 0.8275], ["O", 0.1753, 0.6855, 0.9114], ["Ti", 0.3664, 0.3844, 0.7577], ["O", 0.8146, 0.9618, 0.695], ["O", 0.6073, 0.1847, 0.9069], ["Ti", 0.9547, 0.9101, 0.6979], ["O", 0.005, 0.0192, 0.9608], ["O", 0.9962, 0.2312, 0.7974], ["O", 0.8666, 0.241, 0.6358], ["O", 0.5391, 0.5435, 0.963], ["O", 0.8538, 0.1177, 0.7419], ["O", 0.1713, 0.9979, 0.6833], ["Ti", 0.7874, 0.2859, 0.6628], ["Ti", 0.5453, 0.705, 0.851], ["N", 0.0688, 0.1288, 0.6954], ["O", 0.1871, 0.2504, 0.7396], ["O", 0.7661, 0.7207, 0.694], ["O", 0.8057, 0.6763, 0.7884], ["O", 0.6948, 0.3204, 0.962], ["O", 0.6239, 0.4672, 0.6872], ["O", 0.1463, 0.8336, 0.9635], ["O", 0.1609, 0.3329, 0.8519], ["O", 0.7249, 0.0465, 0.9136], ["O", 0.9202, 0.6644, 0.9007], ["Ta", 0.6648, 0.1609, 0.9429], ["O", 0.2694, 0.0044, 0.7364], ["Ti", 0.6469, 0.6507, 0.6605], ["Ti", 0.8355, 0.1011, 0.7803], ["Ti", 0.7095, 0.4869, 0.7786], ["O", 0.5943, 0.085, 0.7335], ["O", 0.2413, 0.4796, 0.9065], ["O", 0.0134, 0.1262, 0.9151], ["O", 0.5142, 0.0205, 0.9615], ["Ta", 0.2919, 0.3849, 0.8816], ["O", 0.7934, 0.9266, 0.7916], ["Ta", 0.162, 0.0912, 0.9303], ["O", 0.2948, 0.156, 0.9598], ["O", 0.361, 0.6835, 0.8627], ["O", 0.1573, 0.8412, 0.6384]]}, "definitions": "The barrier for holes is the channel's valence edge less the insulator's, and that for electrons is the insulator's conduction edge less the channel's. By our own rule, the glass's valence edge passes over one filled level for every 20 anions, which in oxides usually puts it 0.2 to 0.7 eV under the highest, and with nitrogen can put it further. Its conduction edge passes over up to as many empty levels that are spread over fewer than ten atoms.", "run_times": ["r²SCAN and HSE06 on the channel's crystal (4 atoms): 11 s on 16 vCPUs (Intel Xeon).", "melt, quench and vibrations of the glass with PET-MAD, 6 runs (102 atoms): 1,533 to 1,703 s each on 4 vCPUs (AMD EPYC).", "r²SCAN relaxation of the glass in the DFT code, 6 runs (102 atoms): 271 to 496 s each on 16 vCPUs (AMD EPYC, Intel Xeon).", "levels of the glass in the DFT code, once with HSE06 and twice with dielectric-dependent PBE0, 6 runs (102 atoms): 257 to 975 s each on 16 vCPUs (AMD EPYC, Intel Xeon).", "melt and quench of the insulator on the channel with PET-MAD, 10 runs (285 atoms): 601 to 1,487 s each on 16 vCPUs (AMD EPYC, Intel Xeon).", "r²SCAN relaxation of the stack in the DFT code, 10 runs (375 atoms): 484 to 1,054 s each on 16 vCPUs (AMD EPYC, Intel Xeon)."]}